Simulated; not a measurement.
{"material": "amorphous Si₂Ta₂O₉ on monolayer MoTe₂", "family": "amorphous insulators on monolayer channels", "design": {"channel": "MoTe2", "host": "Si", "guest": "Ta", "share": 0.5, "nitrogen": 0}, "what": "one periodic stack of amorphous Si₂Ta₂O₉ and monolayer MoTe₂, with two interfaces", "formula": "Mo12Ta22H8O103Si22Te24", "method": "A stack is periodic, with one perfect trigonal prismatic sheet of 12 formula units between the two faces of a film of the insulator. The film was melted and quenched alone by the learned potential PET-MAD, with every mass set to 25 u, and four hydrogens on each face, which extra anions balance (two H₂O in an oxide). Restraints kept it within 21 Å, the anions apart, and each hydrogen on an anion near its face. That potential, with D3's dispersion, laid the sheet on the film and set the stack's height. Then r²SCAN+rVV10 relaxed its atoms for up to about eight steps at Γ, and r²SCAN at one other k-point lined up the sheet and the film's middle by the potentials at their atoms. The insulator's edges are medians over 6 cells of the glass alone, which PET-MAD quenched and r²SCAN relaxed. They are from PBE0 with 1/ε∞ of exact exchange, in one snapshot of PET-MAD's zero-point and 300 K vibrations. The sheet is cut from the 2H crystal, as r²SCAN+rVV10 relaxes that. Its edges are the free sheet's in HSE06, each moved as spin–orbit coupling moves r²SCAN's. The code is our DFT code, but for the crystal, the spin–orbit shifts and the glass's ε∞, which are VASP's.", "check_against_measurements": {"summary": "This method failed its check, against 20 barriers for holes by photoemission on MoS₂ and WS₂ of one or more layers. A change of insulator was 1.31 eV off (root mean square), where 0.5 was allowed and predicting no change gives 1.28. The values were 1.0 eV off, and the worst, one each of TiO₂ and ZnO, 2.5 eV. Three changes of channel on silica were 0.95 eV off, against 0.57. Six conduction edges by internal photoemission were from 0.4 eV too low to 1.4 eV too high. These figures are from before hydrogen was tethered to the anions in the melt. The channel's gap, which the barrier for electrons subtracts, is unchecked, as are the density, the permittivity and the bonds.", "properties": {}}, "caveats": ["The barriers rest on the dipoles of the film's faces, which the potential and the assumed amount of hydrogen set, and the standard errors leave that out. The potential feels no long-range field, and nothing keeps a film unpolarised. So a stack's barriers are for the film's middle, between faces whose own can differ by 2 eV. An insulator that is grown on a sheet may meet it quite differently, and its screening of the sheet's gap isn't included.", "A stack has a gap if r²SCAN gives it over 0.3 eV at its one k-point. The others are averaged in, and the mean is unsound if they are the majority.", "By our own rule, a cell is partly crystallised if its cations' strongest Bragg peak is over half a perfect crystal's. Glassy ones have 0.15 to 0.4 of it, and some lie between.", "The hybrid's gaps of these glasses can miss those of real films by about 2 eV either way. Silica's is 9.9 eV against a measured 8.9 (Afanas'ev and Stesmans, 2000).", "The quick quench leaves defects in some films, such as molecules of water, or silicon with under four anions."], "against_photoemission": "This very pair wasn't compared. In the check's SiO₂ on multilayer MoTe₂, the insulator's conduction edge over the channel's valence edge is 0.28 eV below one group's measured value. This design may miss by another amount.", "this_stack": {"electron_barrier_ev": 1.357, "hole_barrier_ev": 4.028, "r2scan_gap_at_one_k_point_ev": 1.526}, "mean_of_all_stacks": {"electron_barrier_ev": 0.762, "hole_barrier_ev": 4.623, "percent_with_a_gap": 93.75}, "partly_crystallised": false, "strongest_bragg_peak_of_the_cations": 0.188, "closest_pair_across_without_hydrogen": {"atoms": "Te–O", "angstrom": 3.17}, "hydrogens_on_no_anion": 0, "quench_ps": 14.4, "structure_from_learned_potential": {"lattice_angstrom": [[12.271, 0.0, 0.0], [-6.135, 10.627, 0.0], [0.0, 0.0, 27.908]], "sites_fractional": [["Mo", 0.1788, 0.6653, 0.0658], ["Te", 0.8453, 0.3313, 0.0012], ["Te", 0.8459, 0.3321, 0.1307], ["Mo", 0.3438, 0.9962, 0.0661], ["Te", 0.0107, 0.6648, 0.0018], ["Te", 0.0118, 0.6651, 0.1303], ["Mo", 0.1789, 0.1653, 0.0663], ["Te", 0.8447, 0.8314, 0.0018], ["Te", 0.8462, 0.833, 0.1311], ["Mo", 0.3456, 0.4983, 0.0667], ["Te", 0.0115, 0.1643, 0.0018], ["Te", 0.0117, 0.1654, 0.1304], ["Mo", 0.5122, 0.8322, 0.0664], ["Te", 0.1795, 0.4982, 0.0017], ["Te", 0.1782, 0.4987, 0.1302], ["Mo", 0.5124, 0.3352, 0.0663], ["Te", 0.1779, 0.998, 0.0019], ["Te", 0.1789, 0.9984, 0.1305], ["Mo", 0.68, 0.6661, 0.0672], ["Te", 0.3453, 0.3322, 0.0018], ["Te", 0.3453, 0.3318, 0.1309], ["Mo", 0.8445, 0.9981, 0.0662], ["Te", 0.5136, 0.6647, 0.0027], ["Te", 0.5121, 0.6658, 0.1309], ["Mo", 0.6818, 0.1649, 0.0665], ["Te", 0.3459, 0.8307, 0.0015], ["Te", 0.3444, 0.8307, 0.1304], ["Mo", 0.8445, 0.4978, 0.0662], ["Te", 0.5144, 0.1658, 0.0041], ["Te", 0.5128, 0.1672, 0.1285], ["Mo", 0.0116, 0.8323, 0.0663], ["Te", 0.6786, 0.5003, 0.0023], ["Te", 0.6793, 0.4988, 0.1311], ["Mo", 0.0116, 0.3318, 0.066], ["Te", 0.6783, 0.9972, 0.0013], ["Te", 0.6781, 0.9978, 0.131], ["O", 0.9804, 0.0391, 0.6833], ["Ta", 0.7594, 0.1726, 0.4599], ["Si", 0.9336, 0.708, 0.4504], ["Ta", 0.2659, 0.7248, 0.6252], ["Si", 0.0022, 0.6773, 0.3104], ["Si", 0.7263, 0.1334, 0.8313], ["O", 0.8768, 0.7771, 0.8156], ["Si", 0.2164, 0.9646, 0.3054], ["O", 0.5819, 0.0763, 0.4743], ["Ta", 0.5637, 0.7298, 0.6106], ["O", 0.9651, 0.6217, 0.2565], ["O", 0.3626, 0.2516, 0.4164], ["O", 0.4825, 0.4768, 0.512], ["Ta", 0.6279, 0.4921, 0.6916], ["O", 0.9065, 0.7788, 0.6032], ["O", 0.6495, 0.3727, 0.73], ["O", 0.8104, 0.578, 0.4637], ["O", 0.892, 0.9082, 0.336], ["O", 0.8293, 0.3685, 0.6536], ["O", 0.1677, 0.5894, 0.4749], ["O", 0.8153, 0.0786, 0.3229], ["O", 0.4043, 0.833, 0.4747], ["O", 0.6008, 0.9129, 0.3602], ["O", 0.623, 0.7516, 0.802], ["Si", 0.0551, 0.2881, 0.4265], ["Ta", 0.4858, 0.3704, 0.4656], ["Si", 0.877, 0.0842, 0.554], ["O", 0.6843, 0.8529, 0.2848], ["O", 0.4837, 0.6713, 0.3334], ["O", 0.0151, 0.8674, 0.722], ["O", 0.924, 0.0113, 0.2545], ["Ta", 0.3062, 0.2867, 0.7288], ["O", 0.954, 0.6205, 0.7464], ["O", 0.4624, 0.8477, 0.283], ["O", 0.0964, 0.4415, 0.5508], ["O", 0.605, 0.0886, 0.3069], ["O", 0.3423, 0.0104, 0.4503], ["O", 0.656, 0.1489, 0.785], ["O", 0.3685, 0.019, 0.9126], ["O", 0.7231, 0.3129, 0.5596], ["Ta", 0.1074, 0.5857, 0.4035], ["Si", 0.8999, 0.0597, 0.7256], ["Si", 0.1246, 0.3318, 0.5343], ["O", 0.275, 0.687, 0.3965], ["O", 0.1884, 0.0204, 0.2573], ["O", 0.312, 0.8841, 0.6482], ["Si", 0.2714, 0.4811, 0.7992], ["O", 0.7377, 0.0084, 0.8353], ["O", 0.621, 0.3584, 0.4819], ["O", 0.2279, 0.3661, 0.692], ["O", 0.9036, 0.972, 0.5344], ["O", 0.4672, 0.0999, 0.7147], ["Ta", 0.9817, 0.8837, 0.5513], ["O", 0.3554, 0.5327, 0.4178], ["O", 0.9794, 0.1951, 0.7536], ["O", 0.98, 0.7887, 0.5006], ["O", 0.5707, 0.5182, 0.862], ["Ta", 0.7888, 0.4577, 0.5147], ["Si", 0.5541, 0.8148, 0.3147], ["O", 0.6158, 0.323, 0.8302], ["O", 0.3018, 0.5627, 0.7501], ["O", 0.4211, 0.2612, 0.7683], ["O", 0.4802, 0.1483, 0.6129], ["O", 0.9129, 0.1819, 0.4361], ["Si", 0.6862, 0.0633, 0.3473], ["O", 0.5175, 0.3041, 0.9068], ["O", 0.1176, 0.222, 0.3927], ["O", 0.1253, 0.8159, 0.3114], ["O", 0.6618, 0.1109, 0.6365], ["Ta", 0.3623, 0.0701, 0.6605], ["O", 0.4723, 0.4537, 0.7093], ["O", 0.6161, 0.3858, 0.6381], ["O", 0.9651, 0.5432, 0.5243], ["O", 0.8508, 0.9452, 0.7633], ["O", 0.6348, 0.8729, 0.6539], ["O", 0.0652, 0.413, 0.402], ["O", 0.8232, 0.049, 0.6068], ["O", 0.153, 0.9936, 0.5574], ["O", 0.4801, 0.0187, 0.2241], ["O", 0.7713, 0.5562, 0.5652], ["O", 0.1247, 0.4434, 0.8123], ["O", 0.0835, 0.6242, 0.6548], ["O", 0.7909, 0.0739, 0.6999], ["O", 0.0431, 0.6845, 0.4308], ["Ta", 0.7973, 0.8908, 0.8306], ["Ta", 0.2803, 0.0565, 0.5072], ["O", 0.9174, 0.8001, 0.4135], ["O", 0.3608, 0.5939, 0.5177], ["O", 0.2797, 0.5989, 0.6609], ["O", 0.3595, 0.994, 0.3051], ["Si", 0.8268, 0.9628, 0.2998], ["Ta", 0.8912, 0.729, 0.7546], ["O", 0.1715, 0.1154, 0.7373], ["Ta", 0.5024, 0.1532, 0.8773], ["O", 0.3559, 0.2178, 0.6748], ["Ta", 0.3631, 0.6663, 0.458], ["Si", 0.8465, 0.7737, 0.3621], ["O", 0.1862, 0.688, 0.5632], ["O", 0.7101, 0.7845, 0.8856], ["O", 0.4486, 0.5499, 0.5988], ["Ta", 0.9757, 0.3349, 0.7782], ["O", 0.7116, 0.1504, 0.3927], ["O", 0.8834, 0.686, 0.3304], ["Si", 0.4363, 0.975, 0.4815], ["O", 0.1761, 0.9974, 0.6571], ["Si", 0.2234, 0.4934, 0.7018], ["O", 0.0178, 0.2027, 0.5564], ["O", 0.2599, 0.3625, 0.5542], ["Ta", 0.668, 0.2673, 0.6213], ["O", 0.6529, 0.7843, 0.5588], ["O", 0.3802, 0.9922, 0.5334], ["Ta", 0.5503, 0.6651, 0.8566], ["O", 0.196, 0.035, 0.3518], ["O", 0.3718, 0.2255, 0.5099], ["O", 0.6991, 0.7049, 0.3714], ["O", 0.8686, 0.2556, 0.832], ["O", 0.133, 0.3248, 0.4763], ["O", 0.036, 0.5884, 0.3431], ["O", 0.7608, 0.4959, 0.8922], ["Si", 0.722, 0.0236, 0.649], ["O", 0.4309, 0.0941, 0.8201], ["Ta", 0.5494, 0.2215, 0.7656], ["Ta", 0.2011, 0.1322, 0.4038], ["O", 0.4845, 0.7482, 0.898], ["O", 0.2716, 0.3531, 0.7871], ["Ta", 0.5273, 0.6229, 0.3934], ["O", 0.5469, 0.4845, 0.4135], ["Si", 0.6176, 0.4196, 0.871], ["O", 0.8399, 0.5849, 0.6619], ["Ta", 0.9474, 0.5094, 0.6918], ["O", 0.8205, 0.3387, 0.4724], ["O", 0.7885, 0.1045, 0.5175], ["O", 0.6464, 0.1362, 0.8792], ["O", 0.5423, 0.7374, 0.4402], ["O", 0.3716, 0.5623, 0.8396], ["Si", 0.795, 0.633, 0.6154], ["Si", 0.1065, 0.5678, 0.529], ["Si", 0.3884, 0.4959, 0.5482], ["O", 0.4245, 0.7616, 0.6001], ["O", 0.0742, 0.4496, 0.7127], ["O", 0.6726, 0.6368, 0.6376], ["O", 0.8763, 0.3875, 0.7494], ["Si", 0.09, 0.0072, 0.6981], ["O", 0.1463, 0.0442, 0.4605], ["O", 0.9505, 0.0002, 0.8635], ["O", 0.7256, 0.6363, 0.734], ["Si", 0.4753, 0.9867, 0.2807], ["H", 0.4716, 0.0906, 0.2166], ["H", 0.0245, 0.6054, 0.2402], ["H", 0.1078, 0.0164, 0.2549], ["H", 0.9156, 0.0644, 0.2311], ["H", 0.0215, 0.9874, 0.8633], ["H", 0.2977, 0.9521, 0.8962], ["H", 0.8143, 0.4653, 0.8805], ["H", 0.3953, 0.7126, 0.8937]]}, "structure_after_r2scan": {"lattice_angstrom": [[12.271, 0.0, 0.0], [-6.135, 10.627, 0.0], [0.0, 0.0, 27.908]], "sites_fractional": [["Mo", 0.1862, 0.6405, 0.066], ["Te", 0.8388, 0.309, 0.9983], ["Te", 0.8376, 0.3063, 0.1331], ["Mo", 0.3227, 0.9584, 0.0649], ["Te", 0.0039, 0.6405, 0.0073], ["Te", 0.005, 0.6402, 0.125], ["Mo", 0.1874, 0.1412, 0.0662], ["Te", 0.8385, 0.807, 0.9993], ["Te", 0.8394, 0.8094, 0.1341], ["Mo", 0.3227, 0.4587, 0.0665], ["Te", 0.0048, 0.1407, 0.007], ["Te", 0.0047, 0.1412, 0.1246], ["Mo", 0.5051, 0.8228, 0.0659], ["Te", 0.172, 0.4744, 0.9989], ["Te", 0.1709, 0.4742, 0.1331], ["Mo", 0.5045, 0.3254, 0.0657], ["Te", 0.1688, 0.9732, 0.9991], ["Te", 0.1733, 0.9742, 0.133], ["Mo", 0.6878, 0.6423, 0.0676], ["Te", 0.3373, 0.3082, 0.9986], ["Te", 0.3382, 0.3077, 0.1335], ["Mo", 0.8228, 0.9589, 0.0661], ["Te", 0.5062, 0.6399, 0.008], ["Te", 0.5043, 0.6415, 0.1256], ["Mo", 0.6885, 0.1411, 0.0652], ["Te", 0.3379, 0.8056, 0.9987], ["Te", 0.3376, 0.8076, 0.1327], ["Mo", 0.822, 0.4583, 0.0665], ["Te", 0.5068, 0.1429, 0.0072], ["Te", 0.5054, 0.1434, 0.1221], ["Mo", 0.0047, 0.8225, 0.0668], ["Te", 0.6721, 0.478, 0.0003], ["Te", 0.6709, 0.4738, 0.134], ["Mo", 0.0044, 0.323, 0.0658], ["Te", 0.6718, 0.9726, 0.998], ["Te", 0.6714, 0.9747, 0.133], ["O", 0.9868, 0.0412, 0.6842], ["Ta", 0.7583, 0.1771, 0.4595], ["Si", 0.9329, 0.7124, 0.4494], ["Ta", 0.2654, 0.7335, 0.6264], ["Si", 0.0015, 0.6805, 0.3075], ["Si", 0.7291, 0.1382, 0.8302], ["O", 0.8698, 0.7736, 0.8177], ["Si", 0.2147, 0.9711, 0.3045], ["O", 0.5798, 0.0829, 0.473], ["Ta", 0.5597, 0.7353, 0.6084], ["O", 0.9513, 0.6122, 0.2566], ["O", 0.3612, 0.2505, 0.4169], ["O", 0.4796, 0.4779, 0.5119], ["Ta", 0.6328, 0.505, 0.6902], ["O", 0.9066, 0.7876, 0.6011], ["O", 0.6563, 0.3864, 0.7266], ["O", 0.8085, 0.5831, 0.4627], ["O", 0.8877, 0.9053, 0.3334], ["O", 0.8338, 0.3786, 0.6545], ["O", 0.1698, 0.5971, 0.4752], ["O", 0.8118, 0.0757, 0.3223], ["O", 0.4076, 0.8374, 0.4763], ["O", 0.5989, 0.9118, 0.3606], ["O", 0.6247, 0.7502, 0.8048], ["Si", 0.055, 0.2926, 0.4269], ["Ta", 0.4835, 0.371, 0.4659], ["Si", 0.8744, 0.0875, 0.5532], ["O", 0.6775, 0.8508, 0.2842], ["O", 0.4802, 0.6706, 0.3338], ["O", 0.0343, 0.8812, 0.7274], ["O", 0.9167, 0.0077, 0.252], ["Ta", 0.3152, 0.3005, 0.7289], ["O", 0.9447, 0.629, 0.7453], ["O", 0.4546, 0.846, 0.2851], ["O", 0.0987, 0.45, 0.5517], ["O", 0.6009, 0.0866, 0.3073], ["O", 0.336, 0.0068, 0.4522], ["O", 0.6594, 0.1588, 0.7851], ["O", 0.3593, 0.9973, 0.9122], ["O", 0.7288, 0.3228, 0.5599], ["Ta", 0.1097, 0.5912, 0.4022], ["Si", 0.9008, 0.0557, 0.7259], ["Si", 0.123, 0.338, 0.5348], ["O", 0.2782, 0.693, 0.3975], ["O", 0.1968, 0.0441, 0.2598], ["O", 0.3196, 0.8932, 0.6498], ["Si", 0.2746, 0.4889, 0.8009], ["O", 0.739, 0.012, 0.8297], ["O", 0.6203, 0.3617, 0.482], ["O", 0.2351, 0.3799, 0.6928], ["O", 0.9039, 0.9789, 0.5318], ["O", 0.4739, 0.1155, 0.7179], ["Ta", 0.9817, 0.8902, 0.5491], ["O", 0.3541, 0.5357, 0.4186], ["O", 0.9755, 0.1923, 0.7539], ["O", 0.983, 0.794, 0.4993], ["O", 0.5775, 0.5256, 0.8692], ["Ta", 0.7893, 0.4635, 0.5139], ["Si", 0.5491, 0.8141, 0.3148], ["O", 0.6474, 0.3689, 0.8221], ["O", 0.3036, 0.5728, 0.7524], ["O", 0.4292, 0.2756, 0.7693], ["O", 0.4875, 0.1571, 0.6145], ["O", 0.913, 0.1861, 0.4371], ["Si", 0.684, 0.0619, 0.3468], ["O", 0.5408, 0.3081, 0.9042], ["O", 0.1177, 0.2251, 0.3944], ["O", 0.1179, 0.8225, 0.3032], ["O", 0.6712, 0.1218, 0.6368], ["Ta", 0.3728, 0.0831, 0.6639], ["O", 0.4785, 0.4674, 0.7099], ["O", 0.622, 0.3981, 0.6359], ["O", 0.9654, 0.5474, 0.5231], ["O", 0.8533, 0.934, 0.7609], ["O", 0.6295, 0.8768, 0.6518], ["O", 0.065, 0.4174, 0.4019], ["O", 0.8238, 0.0485, 0.6063], ["O", 0.152, 0.9966, 0.5593], ["O", 0.4768, 0.0124, 0.2239], ["O", 0.7722, 0.565, 0.5629], ["O", 0.1259, 0.4457, 0.813], ["O", 0.0873, 0.6341, 0.657], ["O", 0.7905, 0.0673, 0.7], ["O", 0.0396, 0.6845, 0.4298], ["Ta", 0.7967, 0.8923, 0.8317], ["Ta", 0.2805, 0.0592, 0.5097], ["O", 0.9172, 0.806, 0.413], ["O", 0.3591, 0.5956, 0.5181], ["O", 0.2868, 0.613, 0.663], ["O", 0.3563, 0.9958, 0.3053], ["Si", 0.8216, 0.9602, 0.2976], ["Ta", 0.8912, 0.7463, 0.7548], ["O", 0.1807, 0.1299, 0.7381], ["Ta", 0.5034, 0.1431, 0.8872], ["O", 0.3652, 0.2317, 0.6751], ["Ta", 0.3637, 0.6699, 0.4587], ["Si", 0.8456, 0.7742, 0.3614], ["O", 0.1833, 0.6953, 0.564], ["O", 0.7142, 0.7963, 0.8875], ["O", 0.4468, 0.553, 0.599], ["Ta", 0.9789, 0.338, 0.7775], ["O", 0.7125, 0.1507, 0.3922], ["O", 0.8843, 0.6839, 0.3327], ["Si", 0.4362, 0.9785, 0.4825], ["O", 0.187, 0.008, 0.6595], ["Si", 0.2275, 0.5055, 0.7034], ["O", 0.0135, 0.2091, 0.556], ["O", 0.2573, 0.3648, 0.5547], ["Ta", 0.6726, 0.2777, 0.6219], ["O", 0.6456, 0.7897, 0.556], ["O", 0.3856, 0.9999, 0.5349], ["Ta", 0.5518, 0.6679, 0.8606], ["O", 0.191, 0.0291, 0.3543], ["O", 0.3722, 0.2285, 0.5112], ["O", 0.6979, 0.7046, 0.3713], ["O", 0.8721, 0.2594, 0.8311], ["O", 0.1327, 0.3332, 0.4768], ["O", 0.0487, 0.6026, 0.3412], ["O", 0.7764, 0.5112, 0.8941], ["Si", 0.7231, 0.0273, 0.6486], ["O", 0.4524, 0.1242, 0.8268], ["Ta", 0.5649, 0.2469, 0.7699], ["Ta", 0.1989, 0.132, 0.4049], ["O", 0.4894, 0.7549, 0.901], ["O", 0.2778, 0.3631, 0.7877], ["Ta", 0.5264, 0.6242, 0.3934], ["O", 0.5434, 0.4843, 0.4136], ["Si", 0.6358, 0.4332, 0.8708], ["O", 0.8429, 0.5936, 0.6593], ["Ta", 0.9478, 0.519, 0.6936], ["O", 0.8192, 0.3437, 0.4708], ["O", 0.7838, 0.1084, 0.5179], ["O", 0.6521, 0.136, 0.8796], ["O", 0.5427, 0.7385, 0.4405], ["O", 0.3737, 0.5682, 0.842], ["Si", 0.7961, 0.6407, 0.6134], ["Si", 0.1079, 0.5755, 0.5293], ["Si", 0.3866, 0.4976, 0.5486], ["O", 0.42, 0.7646, 0.5977], ["O", 0.0771, 0.4582, 0.7136], ["O", 0.6733, 0.6445, 0.6343], ["O", 0.8801, 0.3955, 0.7504], ["Si", 0.1007, 0.017, 0.7007], ["O", 0.1481, 0.0499, 0.4629], ["O", 0.9524, 0.0071, 0.8604], ["O", 0.7303, 0.6559, 0.7289], ["Si", 0.4707, 0.9863, 0.2806], ["H", 0.4819, 0.0882, 0.2114], ["H", 0.0043, 0.6297, 0.229], ["H", 0.1144, 0.0336, 0.2538], ["H", 0.9055, 0.0518, 0.2257], ["H", 0.0294, 0.0093, 0.8684], ["H", 0.2982, 0.9374, 0.8902], ["H", 0.8371, 0.4929, 0.8801], ["H", 0.3992, 0.7163, 0.8992]]}, "definitions": "The barrier for holes is the channel's valence edge less the insulator's, and that for electrons is the insulator's conduction edge less the channel's. By our own rule, the glass's valence edge passes over one filled level for every 20 anions, which in oxides usually puts it 0.2 to 0.7 eV under the highest, and with nitrogen can put it further. Its conduction edge passes over up to as many empty levels that are spread over fewer than ten atoms.", "run_times": ["r²SCAN and HSE06 on the channel in our DFT code, 2 runs (3 to 12 atoms): 17 to 235 s each on 16 vCPUs (AMD EPYC, Intel Xeon).", "melt, quench and vibrations of the glass with PET-MAD, 6 runs (104 atoms): 1,718 to 2,191 s each on 4 vCPUs (AMD EPYC).", "r²SCAN relaxation of the glass in our DFT code, 6 runs (104 atoms): 182 to 539 s each on 16 vCPUs (AMD EPYC, Intel Xeon).", "levels of the glass in our DFT code, once with HSE06 and twice with dielectric-dependent PBE0, 6 runs (104 atoms): 229 to 577 s each on 16 vCPUs (AMD EPYC, Intel Xeon).", "melt and quench of the film with PET-MAD, 16 runs (155 atoms): 921 to 2,681 s each on 4 vCPUs (AMD EPYC, Intel Xeon).", "relaxation of the sheet on the film with PET-MAD and D3, 16 runs (191 atoms): 321 to 770 s each on 4 vCPUs (AMD EPYC, Intel Xeon).", "r²SCAN+rVV10 relaxation of the stack in our DFT code, 16 runs (191 atoms): 99 to 500 s each on 16 vCPUs (AMD EPYC, Intel Xeon)."]}